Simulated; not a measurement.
{"formula": "ScInSe2", "space_group": "R3m", "property": "surface energy and work function", "of": {"face": "(0 1 -1 2)", "terminations": ["half a plane of In, with Se at 1.49 Å beneath it as cut", "half a plane of In, with Se at 0.43 Å beneath it as cut"]}, "method": {"name": "r²SCAN+rVV10 on a slab", "program": "dft", "known_error": "In our r²SCAN tests, work functions were 0.2 eV too low on average and up to 0.7 (37 faces of 16 crystals), and five elements' mean surface energies within 21% of measurement; compounds' are untested."}, "notes": ["The surface stress is rough: in our test on one face of a metal, it went from 0.8 to 1.9 N/m with the mesh and the thickness.", "The cut leaves half of one plane on each side, and a face that ends in a whole plane can have very different values.", "The cut breaks 9.6 In–Se (3.21 to 3.24 Å) and 6.4 Sc–Se (2.71 to 2.72 Å) bonds per nm², for the two new faces together.", "The slab's two sides differ, so its energy and stress are their means, and any pair of numbers is in the order of the terminations.", "The slab is bare and stoichiometric. A learned potential (PET-OMat) chose its cut and starting positions, from which r²SCAN+rVV10 relaxed it, with its middle held. A reconstruction may have been missed, and no other thickness was tried."], "caution": "Some of these results are doubtful; see the notes after them.", "values": {"mean_surface_energy_J_per_m2": 0.55, "work_function_eV": null, "mean_tensile_surface_stress_averaged_over_directions_N_per_m": 0.4, "outer_atoms_move_out_from_slab_middle_A": [{"In": -0.32}, {"In": 0.51}]}, "structure": {"cell": {"a": 3.869, "c": 23.192}, "sites": [["Sc", "3a", 0, 0, 0], ["In", "3a", 0, 0, 0.168], ["Se", "3a", 0, 0, 0.3999], ["Se", "3a", 0, 0, 0.6007]], "relaxed_in": "r²SCAN+rVV10", "starting_structure": "a calculated one from the Alexandria database", "slab": {"atoms": 40, "thickness_A": 16.1, "surface_cell": {"a": 7.74, "b": 8.05, "gamma": 90.0}}}, "ground_state": {"method": "r²SCAN+rVV10", "program": "dft", "energy_above_hull_meV_per_atom": 46, "magnetic_order": "none"}, "notes_on_the_results": {"notes": ["The crystal has next to no gap, but the slab has one of 0.36 eV, and its Fermi level is taken at the middle of that. So its levels are unreliable, and aren't given as values.", "Relaxing forms new In–Se bonds of 2.85 Å in place of severed ones.", "It moves In atoms by up to 2.3 Å, so the values are of a face that has rearranged, and may no longer end as it was cut.", "Another cut of this face gives 0.59 J/m², as the mean of its two sides.", "The remaining notes are on the crystal's structure and ground state.", "Another structure of this formula, one built by analogy with a form of TlScSe₂, in space group R-3m, lies 10 meV per atom below the crystal.", "In r²SCAN+rVV10, a gap as narrow as this crystal's is often half the real one, or less."]}, "run_times": {"this_property": ["The learned potential PET-OMat, first guess at the structure, which DFT may not use (4 atoms): 10 s on 4 vCPUs (AMD EPYC).", "The learned potential PET-OMat, screening and relaxations of candidate slabs, 3 runs (at most 128 atoms): from 54 s (1 face) to 2.0 min (12 faces) on 16 vCPUs (AMD EPYC), summing to 4.0 min.", "r²SCAN+rVV10 relaxation in a fixed cell, 4 runs (cell with vacuum): from 46 s (16 atoms, 60 k-points, 5 steps) to 3.4 min (40 atoms, 25 k-points, 8 steps) on 16 vCPUs (AMD EPYC), summing to 6.9 min.", "r²SCAN+rVV10 single point, 6 runs: from 37 s (8 atoms, 1,029 k-points) to 2.2 min (40 atoms, 49 k-points, cell with vacuum) on 16 vCPUs (AMD EPYC), summing to 6.2 min.", "r²SCAN+rVV10 single point, 2 runs (4 atoms): 78 s (1,960 k-points) and 84 s (2,058 k-points) on 4 vCPUs (AMD EPYC).", "r²SCAN+rVV10 single point with band energies, 3 runs (cell with vacuum): from 59 s (16 atoms, 126 k-points, bands at 26 k-points) to 3.8 min (40 atoms, 49 k-points, bands at 20 k-points) on 16 vCPUs (AMD EPYC), summing to 6.2 min.", "Together these used 6.4 vCPU-hours.", "These runs were for 4 cuts of its faces together."]}}